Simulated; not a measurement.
{"formula": "BaSr2", "space_group": "Cmcm", "property": "plasma frequency and Fermi velocity", "method": {"name": "r²SCAN", "program": "The DFT code and BoltzTraP2 26.3.1", "known_error": "In our tests on 28 metals, its plasma frequencies missed the measured ones by 13% in the median and were mostly too high, most of all in the magnets Fe and FeSn, at 1.7 and 2.6 times the measured."}, "notes": ["BoltzTraP2 interpolated the bands from 1900 irreducible k-points. The sums over the Fermi surface are at 300 K, without spin–orbit coupling. The plasma frequency is Drude's, unscreened. All electrons are taken to have one mean free path λ, which isn't calculated. Correlations that make electrons heavier are left out.", "These are the figures of the magnetic order that is given, and can change much with that order."], "caution": "The crystal's structure or ground state is in some doubt; see the notes after the results.", "values": {"plasma_frequency_eV": 1.26, "rms_fermi_velocity_1e5_m_per_s": 2.65, "resistivity_times_mean_free_path_1e-16_ohm_m2": 95.5, "lowest_plasma_frequency_eV": 0.92, "highest_plasma_frequency_eV": 1.67, "resistivity_times_mean_free_path_along_best_axis_1e-16_ohm_m2": 58.9, "resistivity_times_mean_free_path_along_worst_axis_1e-16_ohm_m2": 145}, "structure": {"cell": {"a": 4.402, "b": 22.85, "c": 7.121}, "sites": [["Ba", "4c", 0, 0.1103, 0.25], ["Sr", "4c", 0, 0.4441, 0.25], ["Sr", "4c", 0, 0.7787, 0.25]], "relaxed_in": "r²SCAN", "starting_structure": "a calculated one from the Alexandria database"}, "ground_state": {"method": "r²SCAN", "program": "dft", "energy_above_hull_meV_per_atom": 0, "magnetic_order": "ferromagnetic"}, "notes_on_the_results": {"notes": ["The plasma frequency is 1.67 eV along c, 1.07 along a and 0.92 along b, with a root mean square of 1.26.", "The resistivity times λ is 58.9 × 10⁻¹⁶ Ω m² along c, 133 along a and 145 along b, with a harmonic mean of 95.5.", "The mean plasma frequency is 1.07 eV for the majority spin and 0.68 eV for the minority spin, which add in squares. In these sums the two spins have 0.25 and 0.27 states per eV and atom, with root-mean-square velocities of 3.24 and 1.95 × 10⁵ m/s. With one relaxation time, the current's spin polarisation is 43%, in favour of the majority spin.", "The remaining notes are on the crystal's structure and ground state.", "The crystal's relaxation moved far from the starting structure.", "DFT often gives a metal weak moments that the real one lacks, so this one's may not be real."]}, "run_times": {"this_property": ["r²SCAN single point with band energies, 10 runs (6 atoms, 288 k-points, spin-polarised): from 21 s (bands at 62 k-points) to 59 s (bands at 720 k-points) on 16 vCPUs (AMD EPYC), summing to 7.3 min.", "BoltzTraP2, band interpolation and Boltzmann transport, 5 runs (6 atoms, 13 bands): from 4 s (62 irreducible k-points) to 28 s (1,900 irreducible k-points) on 4 vCPUs (AMD EPYC), summing to 46 s.", "Together these used 2.0 vCPU-hours."]}}